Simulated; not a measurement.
{"formula": "Ca6Sn2Ge", "space_group": "P-62m", "property": "surface energy and work function", "of": {"face": "(1 1 -2 1)", "terminations": ["CaGe, with Ca at 0.54 Å beneath it as cut", "2 Sn, with 2 Ca at 0.27 Å beneath it as cut"]}, "method": {"name": "r²SCAN on a slab", "program": "dft", "known_error": "In our r²SCAN tests, work functions were 0.2 eV too low on average and up to 0.7 (37 faces of 16 crystals), and five elements' mean surface energies within 21% of measurement; compounds' are untested."}, "notes": ["The surface stress is rough: in our test on one face of a metal, it went from 0.8 to 1.9 N/m with the mesh and the thickness.", "The slab's two sides differ, so its energy and stress are their means, and any pair of numbers is in the order of the terminations.", "The slab is bare and stoichiometric. A learned potential (PET-OMat) chose its cut and starting positions, from which r²SCAN relaxed it, with its middle held. A reconstruction may have been missed, and no other thickness was tried.", "The values leave out spin–orbit coupling."], "caution": "The crystal's structure or ground state is in some doubt; see the notes after the results.", "values": {"mean_surface_energy_J_per_m2": 0.72, "work_function_eV": [2.91, 3.79], "mean_tensile_surface_stress_averaged_over_directions_N_per_m": 0.3, "outer_atoms_move_out_from_slab_middle_A": [{"Ca": 0.2, "Ge": -0.32}, {"Sn": -0.15}]}, "structure": {"cell": {"a": 8.243, "c": 4.709}, "sites": [["Ca", "3f", 0.2473, 0, 0], ["Ca", "3g", 0.5864, 0, 0.5], ["Sn", "2c", "1/3", "2/3", 0], ["Ge", "1b", 0, 0, 0.5]], "relaxed_in": "r²SCAN", "starting_structure": "a calculated one from the Alexandria database", "slab": {"atoms": 36, "thickness_A": 12.4, "surface_cell": {"a": 9.49, "b": 9.49, "gamma": 97.5}}}, "ground_state": {"method": "r²SCAN", "program": "dft", "energy_above_hull_meV_per_atom": 34, "magnetic_order": "none"}, "notes_on_the_results": {"notes": ["The cut breaks 12.3 Ca–Ca (3.53 to 3.79 Å), 9.0 Ca–Sn (3.16 to 3.42 Å) and 4.5 Ca–Ge (3.11 to 3.41 Å) bonds per nm², for the two new faces together.", "Another cut of this face gives 0.8 J/m², as the mean of its two sides.", "The remaining notes are on the crystal's structure and ground state.", "In r²SCAN, a gap as narrow as this crystal's is often half the real one, or less."]}, "run_times": {"this_property": ["The learned potential PET-OMat, first guess at the structure, which DFT may not use (9 atoms): 11 s on 4 vCPUs (AMD EPYC).", "The learned potential PET-OMat, screening and relaxations of candidate slabs, 3 runs (at most 112 atoms): from 34 s (1 face) to 5.4 min (11 faces) on 16 vCPUs (AMD EPYC), summing to 6.7 min.", "r²SCAN relaxation in a fixed cell, 5 runs (cell with vacuum): from 34 s (27 atoms, 25 k-points, 5 steps) to 1.7 min (36 atoms, 24 k-points, 4 steps) on 16 vCPUs (Intel Xeon), summing to 5.9 min.", "r²SCAN single point, 6 runs: from 32 s (27 atoms, 49 k-points, cell with vacuum) to 3.0 min (36 atoms, 36 k-points, cell with vacuum) on 16 vCPUs (Intel Xeon), summing to 9.8 min.", "r²SCAN single point, 3 runs (9 atoms): from 69 s (686 k-points) to 3.9 min (840 k-points) on 4 vCPUs (Intel Xeon), summing to 8.5 min.", "r²SCAN single point with band energies (36 atoms, 36 k-points, bands at 14 k-points, cell with vacuum): 3.4 min on 16 vCPUs (Intel Xeon).", "Together these used 7.5 vCPU-hours.", "These runs were for 5 cuts of its faces together."]}}